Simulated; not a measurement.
{"formula": "Mn4Co11Ge5", "space_group": "R-3m", "property": "Bader charges", "method": {"name": "r²SCAN, with Bader's analysis of the density", "program": "our DFT code", "known_error": "In our tests on over 100 crystals, our DFT code's and VASP's mean charges of an element differed by 0.01 e in the median, and by about 0.3 e at most, in perchlorates, where our DFT code's match a calculation with all the electrons."}, "notes": ["Sites are numbered by element in the order of the structure's list, and are given only where an element's atoms differ by 0.05 e or more.", "A Bader charge is not an oxidation state: in a salt it's usually smaller, and in an alloy it also counts how the atoms share the space.", "Our own script averages the atoms' charges, and gives any maximum of the density on a bond between two like atoms of a non-metal or metalloid to those atoms.", "Electrons between the atoms, as in an electride, count as an atom's unless the density has a maximum there.", "The remaining notes are on the crystal's structure and ground state.", "r²SCAN puts the magnetic metals Cr, Fe and Co too low in energy beside many of their compounds, so one that has been made can seem unstable, most of all where that element is among its competing phases.", "r²SCAN can give a metal moments that are too large, or that the real one lacks, and can choose the wrong order."], "values": {"mean_charges_e": {"Mn": 0.6, "Co": -0.18, "Ge": -0.09}, "charges_of_unlike_sites_e": {"Co1": 0.17, "Co2": -0.21, "Co3": -0.26, "Co4": -0.26, "Co5": -0.08, "Co6": -0.26}, "mean_basin_volumes_Å3": {"Mn": 10.0, "Co": 11.3, "Ge": 13.3}}, "structure": {"cell": {"a": 4.024, "c": 49.3}, "sites": [["Mn", "6c", 0, 0, 0.1999], ["Mn", "6c", 0, 0, 0.4], ["Co", "3a", 0, 0, 0], ["Co", "6c", 0, 0, 0.0487], ["Co", "6c", 0, 0, 0.1501], ["Co", "6c", 0, 0, 0.2499], ["Co", "6c", 0, 0, 0.3489], ["Co", "6c", 0, 0, 0.45], ["Ge", "3b", 0, 0, 0.5], ["Ge", "6c", 0, 0, 0.1001], ["Ge", "6c", 0, 0, 0.2989]], "relaxed_in": "r²SCAN", "starting_structure": "a calculated one from the Materials Project"}, "ground_state": {"method": "r²SCAN", "program": "our DFT code", "energy_above_hull_meV_per_atom": 3, "magnetic_order": "ferromagnetic"}, "run_times": {"this_property": ["Our DFT code, r²SCAN single point with Bader charges (20 atoms, 512 k-points, spin-polarised): 1.7 min on 16 vCPUs (AMD EPYC)."]}}